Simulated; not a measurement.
{"formula": "Ca4SbNTe", "space_group": "Cmcm", "property": "orbital make-up of the electronic states", "method": {"name": "r²SCAN+rVV10, with Löwdin's projections of the states", "program": "our DFT code", "known_error": "In our tests on 61 crystals, our DFT code and VASP agreed within 0.05 eV on a centre and 1 point on a share nine times in ten, but another choice of orbitals often changes a share by 10 to 60% of itself, and typically moves a centre by 0.1 eV, or by 0.3 for an early metal's d and 0.7 for a metal's p."}, "notes": ["Our DFT code projects the states on free atoms' orbitals, made orthogonal by Löwdin's method, and our own script averages over energy, so counts and shares are approximate.", "A shell's centre is the mean energy of the middle 80% of its filled states, over all its element's atoms, and its marks are the means around their 10% and 90% points. Its count includes its share of the bonds, so a formally empty shell has one too.", "What a shell has below the lowest energy that is counted, as in the 2s bands of N, O and F, is left out, so its count can be short.", "Energies are from the valence-band top, and states are counted down to −12 eV, or −17 for Sb 5s and Te 5s. A shell may have gaps between its marks, so its centre is a mean and needn't be a level. Weight in a distant band can pull a mark far out, and the centre too.", "The shares of the highest filled and the lowest empty state are means over any states that are degenerate with them. Those within 0.3 eV can differ, since a flatter band nearby can outweigh that state.", "The rest of the states lies in shells that aren't named, such as most elements' outer s, or in no orbital, as between the atoms. Most metals' empty p shells aren't projected on, so their neighbours' counts and shares take in part of that weight.", "The empty d shell of Ca is projected on for the shares, and not for the counts.", "The d shell of Ca is wide enough to take in part of the neighbours' states, so its weight in the filled states can be too high.", "These states are calculated without spin–orbit coupling, which would split Sb 5p and Te 5p.", "The remaining notes are on the crystal's structure and ground state.", "Without spin–orbit coupling, a narrow gap in r²SCAN+rVV10 of a compound of Sb, Te, Hg or Tl can be too wide as well as too narrow.", "With spin–orbit coupling a gap in r²SCAN+rVV10 is usually too narrow, so it needn't be nearer the real one than the gap without."], "values": {"filled_shells": {"Sb 5s": {"electrons_per_atom": 1.8, "centre_eV": -8.37, "lower_mark_eV": -8.5, "upper_mark_eV": -7.8}, "Sb 5p": {"electrons_per_atom": 5.0, "centre_eV": -1.38, "lower_mark_eV": -2.6, "upper_mark_eV": -0.7}, "N 2p": {"electrons_per_atom": 4.9, "centre_eV": -1.55, "lower_mark_eV": -2.5, "upper_mark_eV": -0.8}, "Te 5s": {"electrons_per_atom": 1.8, "centre_eV": -11.42, "lower_mark_eV": -11.5, "upper_mark_eV": -11.3}, "Te 5p": {"electrons_per_atom": 5.3, "centre_eV": -3.1, "lower_mark_eV": -3.7, "upper_mark_eV": -1.8}}, "shares_within_0.3_eV_of_the_valence_band_top_percent": {"Sb 5p": 42, "N 2p": 38, "Ca 3d": 8, "Te 5p": 8, "the rest": 3}, "shares_within_0.3_eV_of_the_conduction_band_bottom_percent": {"Ca 3d": 84, "Sb 5p": 2, "Te 5p": 1, "the rest": 13}, "shares_of_the_highest_filled_state_percent": {"Sb 5p": 44, "N 2p": 43, "Te 5p": 9, "Ca 3d": 2, "the rest": 3}, "shares_of_the_lowest_empty_state_percent": {"Ca 3d": 87, "the rest": 13}}, "structure": {"cell": {"a": 6.736, "b": 15.875, "c": 6.74}, "sites": [["Ca", "4c", 0, 0.0919, 0.25], ["Ca", "4c", 0, 0.403, 0.25], ["Ca", "8d", 0.25, 0.25, 0], ["Sb", "4c", 0, 0.8916, 0.25], ["N", "4c", 0, 0.2513, 0.25], ["Te", "4c", 0, 0.606, 0.25]], "relaxed_in": "r²SCAN+rVV10", "starting_structure": "a calculated one from the Alexandria database"}, "ground_state": {"method": "r²SCAN+rVV10", "program": "our DFT code", "energy_above_hull_meV_per_atom": 26, "magnetic_order": "none"}, "run_times": {"this_property": ["Our DFT code, r²SCAN+rVV10 single point with density of states, 2 runs (14 atoms, 5×5×5 k-mesh, 9×9×9 k-mesh for the density of states): 32 to 33 s each on 16 vCPUs (AMD EPYC).", "Of these, the runs added for the analysis of the shells (methods run: r²SCAN+rVV10) used 8.5 vCPU-minutes.", "Of these, the runs added for the analysis of the band edges (methods run: r²SCAN+rVV10) used 8.8 vCPU-minutes.", "A calculation may also rest on runs that weren't added for it."]}}